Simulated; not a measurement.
{"formula": "MoO(OH)", "space_group": "P2_1/m", "property": "band gap", "method": {"name": "HSE06, without phonons or spin–orbit coupling", "program": "dft", "known_error": "In our one test on a magnet of a 4d or 5d metal HSE06's gap was about 2 eV wider than the measured one, and in 44 magnetic insulators of 3d metals it missed by 0.7 eV on average."}, "notes": ["Whether the gap is direct is judged in the zone of the magnetic cell, which is twice as large as the crystal's primitive cell and folds its bands.", "Excitations within a partly filled d shell can absorb light far below this gap.", "An atomic sphere holds only a third to three quarters of a 4d or 5d ion's spin.", "The remaining notes are on the crystal's structure and ground state.", "r²SCAN+U+rVV10 can choose the wrong magnetic order, or give one to a crystal that really has none."], "caution": "Some of these results are doubtful; see the notes after them.", "structure": {"cell": {"a": 4.877, "b": 3.303, "c": 5.554, "beta": 111.36}, "sites": [["Mo", "2e", 0.003, 0.25, 0.2433], ["O", "2e", 0.2274, 0.25, 0.661], ["O", "2e", 0.7752, 0.25, 0.8392], ["H", "2e", 0.4568, 0.25, 0.7361]], "relaxed_in": "r²SCAN+U+rVV10 (U = 2.7 eV on Mo)", "starting_structure": "a calculated one from the Alexandria database"}, "values": {"band_gap_eV": 2.89, "gap_type": "indirect, but nearly direct", "least_direct_gap_eV": 2.91, "sizes_of_the_largest_moments_within_atomic_spheres_μB": {"Mo": 1.71}}, "ground_state": {"method": "r²SCAN+U+rVV10", "program": "dft", "energy_above_hull_meV_per_atom": 0, "band_gap_eV": 3.39, "magnetic_order": "antiferromagnetic"}, "notes_on_the_results": {"notes": ["HSE06 can hold up moments and open a false gap in a compound of a 4d or 5d metal that is really a metal, as many ruthenates and molybdates are.", "The remaining notes are on the crystal's structure and ground state.", "A U works against bonds between atoms of Mo or W, and favours moments in their place. In this crystal, atoms of Mo or W have moments, and their polyhedra share edges or faces. Not all such neighbours really bond. But if these do, their moments, their couplings and the gap may be false, and a form with shorter bonds may be more stable. An oxide may also seem much more stable than it is: of 36 with such moments, the U lowered the energy above the hull in 28, and by over 100 meV per atom in 11.", "The gap in r²SCAN+U+rVV10 may be too narrow, but a U on Mo or W can also open a gap in a crystal that is really a metal."]}, "run_times": {"this_property": ["HSE06 single point with band energies (16 atoms, 32 k-points, bands at 7 k-points, spin-polarised): 16 s on 16 vCPUs (AMD EPYC).", "PBEsol+U single point (16 atoms, 18 k-points, spin-polarised): 5 s on 4 vCPUs (AMD EPYC).", "HSE06 single point (16 atoms, 32 k-points, spin-polarised): 15 s on 16 vCPUs (AMD EPYC).", "Together these used 8.6 vCPU-minutes."]}}